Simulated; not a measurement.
{"material": "amorphous Co₆₈Ta₂₀W₁₂", "nominal_atomic_percent": {"Co": 68.0, "Ta": 20.0, "W": 12.0}, "how_its_cells_were_made": "The learned potential PET-OMat-S 1.0 cooled 4 melts of about 100 atoms (starting temperature 2000 to 2200 K) at 16 to 17 K/ps, with its pressure corrected to DFT's, to 45% of their starting temperature, and then to 300 K in a few ps. VASP, in r²SCAN at one k-point, with collinear spin from a ferromagnetic start, then relaxed each glass's atoms and volume at 0 K. So fast a quench leaves more disorder than a real glass has, and the composition may really crystallise or unmix.", "cell": "Number 2 of 4. One cell's values scatter about the glass's.", "atoms_in_the_cell": {"Co": 68, "Ta": 20, "W": 12}, "structure": {"method": "A learned potential's quench, relaxed in r²SCAN by VASP.", "cubic_cell_side_angstrom": 10.837, "positions_angstrom": {"Co": [[1.12, 6.4, 8.28], [10.62, 7.21, 1.02], [3.29, 8.42, 0.25], [4.6, 4.54, 6.9], [1.47, 1.11, 1.25], [9.04, 8.13, 5.01], [1.09, 8.1, 9.81], [5.56, 9.53, 8.05], [9.83, 6.67, 9.67], [9.97, 9.29, 9.78], [2.31, 4.58, 5.07], [6.98, 0.86, 4.7], [9.46, 0.54, 8.8], [4.61, 5.81, 9.17], [9.6, 5.25, 7.52], [9.54, 2.84, 8.07], [3.09, 1.08, 3.75], [3.43, 2.41, 1.84], [8.74, 4.31, 9.83], [8.88, 10.55, 4.69], [1.61, 2.22, 5.44], [0.76, 5.56, 2.92], [2.44, 9.3, 3.73], [0.14, 9.43, 5.24], [6.94, 9.21, 5.97], [10.23, 7.73, 7.57], [6.41, 4.8, 5.44], [4.51, 5.92, 4.83], [5.05, 3.34, 8.96], [8.07, 6.95, 6.76], [9.29, 9.73, 6.87], [6.99, 2.99, 3.91], [8.57, 2.03, 10.68], [5.35, 1.04, 8.51], [7.27, 2.34, 8.88], [1.6, 3.64, 0.71], [8.28, 6.09, 0.72], [6.03, 2.53, 6.43], [5.99, 9.93, 1.32], [1.93, 10.43, 10.08], [9.33, 1.99, 3.96], [5.42, 3.53, 1.97], [3.29, 10.7, 7.95], [1.85, 8.29, 6.31], [6.66, 7.19, 4.7], [0.24, 4.63, 9.54], [8.32, 3.05, 5.99], [4.51, 6.28, 0.97], [3.94, 4.02, 0.14], [9.59, 9.31, 2.68], [2.43, 6.9, 4.38], [4.82, 10.12, 3.8], [10.04, 0.09, 0.56], [9.21, 4.22, 3.2], [10.47, 3.88, 5.18], [2.27, 7.26, 2.04], [7.27, 10.68, 10.02], [5.57, 1.27, 2.79], [0.48, 7.94, 3.5], [4.55, 10.33, 10.07], [7.46, 6.47, 9.24], [1.33, 1.45, 8.0], [4.19, 8.5, 5.74], [7.89, 3.44, 1.5], [10.17, 2.28, 1.72], [8.57, 5.41, 5.11], [6.62, 7.49, 1.84], [2.67, 4.17, 8.92]], "Ta": [[2.18, 6.0, 10.74], [3.15, 1.75, 9.99], [4.99, 0.19, 6.04], [1.25, 3.03, 3.17], [10.35, 1.18, 6.19], [7.03, 4.57, 7.82], [4.5, 7.79, 3.03], [5.71, 7.99, 10.32], [3.62, 10.68, 1.55], [0.76, 9.86, 7.94], [1.0, 9.34, 1.33], [9.04, 6.76, 2.99], [5.83, 1.68, 0.26], [0.24, 2.13, 10.1], [8.1, 0.62, 2.01], [0.22, 6.37, 5.52], [6.33, 4.78, 10.76], [0.95, 3.91, 7.22], [6.46, 5.33, 2.96], [3.48, 2.41, 7.02]], "W": [[0.31, 0.34, 3.39], [5.66, 7.1, 7.25], [3.01, 6.23, 6.9], [4.4, 3.17, 4.37], [2.21, 10.78, 5.7], [10.22, 4.67, 1.0], [3.31, 4.98, 2.67], [7.49, 0.54, 7.24], [7.16, 9.26, 3.4], [7.84, 8.74, 8.51], [3.35, 8.32, 8.62], [8.35, 8.63, 0.65]]}}, "density": {"method": "The volume that VASP's r²SCAN gave after the learned potential's quench.", "known_error": "Against 31 measured amorphous metals it was 3% high on average, and its root-mean-square error in a change was 9%.", "g_per_cm3": 12.8}}